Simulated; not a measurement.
{"formula": "CaNbO3", "space_group": "P-1", "property": "effective masses", "method": {"name": "r²SCAN without spin–orbit coupling or phonons, as the bare bands' conductivity masses, averaged over each edge's carriers at 300 K", "program": "The DFT code and BoltzTraP2 26.3.1"}, "notes": ["A carrier's mass is the harmonic mean over directions.", "The distance to the next band is the least at one k-point, among the states within 0.1 eV of the edge.", "Coordinates of k are in the reciprocal axes of the conventional cell."], "caution": "Some of these results are doubtful; see the notes after them.", "structure": {"cell": {"a": 5.276, "b": 5.359, "c": 5.933, "alpha": 67.49, "beta": 65.05, "gamma": 61.71}, "sites": [["Ca", "2i", 0.1395, 0.148, 0.0768], ["Nb", "2i", 0.3634, 0.3621, 0.4702], ["O", "2i", 0.0414, 0.484, 0.2752], ["O", "2i", 0.3052, 0.9265, 0.7113], ["O", "2i", 0.4588, 0.7213, 0.2429]], "relaxed_in": "r²SCAN", "starting_structure": "a calculated one from the Alexandria database"}, "values": {"electron_mass_mₑ": 3.0, "electron_masses_by_direction_mₑ": {"at 10° from a": 1.6, "at 14° from [1−1−1]": 4.2, "at 16° from [01−1]": 7.3}, "electron_density_of_states_mass_mₑ": 3.4, "effective_density_of_conduction_states_at_300_K_per_cm3": 1.5e+20, "conduction_bottom_at": "zone-boundary point k = (0, 0, 0.5)", "distance_to_the_next_conduction_band_eV": 0.71, "hole_mass_mₑ": 2.6, "hole_masses_by_direction_mₑ": {"at 10° from a": 1.5, "at 10° from [01−1]": 2.3, "at 4° from [1−1−1]": 26}, "hole_density_of_states_mass_mₑ": 4.5, "effective_density_of_valence_states_at_300_K_per_cm3": 2.4e+20, "valence_top_at": "zone-boundary point k = (0, 0, 0.5)", "distance_to_the_next_valence_band_eV": "over 3"}, "ground_state": {"method": "r²SCAN", "program": "dft", "energy_above_hull_meV_per_atom": 98, "magnetic_order": "none"}, "notes_on_the_results": {"notes": ["Holes, whose edge lies at the zone-boundary point k = (0, 0, 0.5): 1.46 mₑ at 10° from a, 2.34 at 10° from [01−1] and 26.4 at 4° from [1−1−1], with a harmonic mean of 2.61. Their density-of-states mass, with all bands and valleys, is 4.51 mₑ. At the edge's own wavevector, the next band lies 3.50 eV lower. Among the states within 0.1 eV of the edge, that vertical distance falls to about 3.25 eV.", "The gap of these bands, 0.99 eV, is well under HSE06's with spin–orbit coupling, 1.88, so their edges may be other states than the real ones, or have other shapes.", "The remaining notes are on the crystal's structure and ground state.", "Another structure of this formula, one from the Materials Project in space group Pnma, lies 37 meV per atom below the crystal.", "At its size, the gap in r²SCAN is typically 20 to 40% too narrow, by our tests, and can be under half the real one."], "on_the_method": {"known_error": "These bands' gap is far from HSE06's, which our tests don't cover, and a light band's mass can then be off by a factor of two or more."}}, "run_times": {"this_property": ["r²SCAN single point with band energies, 5 runs (10 atoms, 180 k-points): from 6 s (bands at 266 k-points) to 10 s (bands at 320 k-points) on 16 vCPUs (AMD EPYC), summing to 42 s.", "BoltzTraP2, band interpolation and Boltzmann transport (10 atoms, 2 bands, 752 irreducible k-points): 15 s on 4 vCPUs (AMD EPYC).", "Together these used 12 vCPU-minutes."]}}